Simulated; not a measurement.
{"formula": "Rb2CaI2Br2", "space_group": "I4/mmm", "property": "refractive index and optical absorption", "method": {"name": "r²SCAN+rVV10 by independent particles, moved to HSE06's gap, without excitons, local fields, phonons or spin–orbit coupling", "program": "dft", "known_error": "In our tests on 54 crystals with direct gaps over 1.2 eV, it missed the refractive index measured below the gap by 3% on average, while Abbe numbers were about a quarter too high, and absorption near the edge was often only half the measured."}, "notes": ["If p, d or f levels of I form a band edge, spin–orbit coupling mixes them, which can shrink the spread between polarisations.", "The onsets rest on HSE06's gap, which is too narrow in such halides, and leave out excitons, which lower a real edge and so take back part of that error. In our tests on five, that gap lay from 1.5 eV under the measured edge of absorption to 0.3 above it.", "The remaining notes are on the crystal's structure and ground state.", "The gap of a halide in r²SCAN+rVV10 is typically 25 to 35% too narrow, by our tests.", "With spin–orbit coupling a gap in r²SCAN+rVV10 is usually too narrow, so it needn't be nearer the real one than the gap without."], "caution": "Some of these results are doubtful; see the notes after them.", "values": {"refractive_index_at_long_wavelengths": 1.75, "electronic_permittivity": 3.06, "refractive_index_at_589_nm": 1.79, "refractive_index_at_589_nm_by_polarisation": {"across c": 1.78, "along c": 1.81}, "birefringence_at_long_wavelengths": 0.023, "birefringence_at_589_nm": 0.027, "abbe_number": 28, "onset_of_direct_absorption_at_1_per_μm_eV": 5.06, "onset_above_band_gap_eV": 0.07, "onset_of_direct_absorption_at_10_per_μm_eV": 5.53, "direct_absorption_at_589_nm_per_μm": 0, "efficiency_of_an_ideal_solar_cell_0.5_μm_thick_by_direct_absorption_percent": 0.0}, "structure": {"cell": {"a": 5.582, "c": 18.363}, "sites": [["Rb", "4e", 0, 0, 0.3655], ["Ca", "2a", 0, 0, 0], ["I", "4e", 0, 0, 0.1689], ["Br", "4c", 0, 0.5, 0]], "relaxed_in": "r²SCAN+rVV10", "starting_structure": "a calculated one from the Alexandria database"}, "ground_state": {"method": "r²SCAN+rVV10", "program": "dft", "energy_above_hull_meV_per_atom": 7, "magnetic_order": "none"}, "notes_on_the_results": {"notes": ["Every transition is moved up by 0.45 eV, which makes the least direct gap 5.01 eV, as in HSE06. The band gap in HSE06 is 4.98 eV, and without phonons nothing is absorbed between the two.", "The transition across r²SCAN+rVV10's least direct gap, at Γ, is allowed: its Kane energy 2|p|²/m is 4.20 eV, as a mean over polarisations (6.3 across c and 0.00 along c). That is summed over the 2 transitions within about 0.03 eV of the lowest. Another strong transition lies only 0.10 eV higher, and isn't counted.", "Some polarisation reaches 1 per μm at 5.03 eV, and at 5.12 eV all of them do, a spread of 0.09 eV. By axis, it is first reached at 5.03 eV across c and 5.12 eV along c.", "Up to 12 eV, the mean ε₂, smoothed by 0.1 eV, has peaks of 3.1 at 6.0 eV, 5.3 at 7.5 eV and 4.4 at 9.0 eV.", "Spin–orbit coupling, which is left out, narrows the least direct gap by 0.32 eV, and may move the onsets by as much."]}, "run_times": {"this_property": ["HSE06 single point with band energies (7 atoms, 25 k-points, bands at 5 k-points): 11 s on 16 vCPUs (Intel Xeon).", "r²SCAN+rVV10 single point with independent-particle optics (7 atoms, 75 k-points, 91 bands, k·p interpolation between the k-points): 22 s on 4 vCPUs (Intel Xeon).", "r²SCAN+rVV10 single point with independent-particle optics (7 atoms, 75 k-points, 1 k-point for the optics, 31 empty bands): 15 s on 4 vCPUs (Intel Xeon).", "Together these used 5.4 vCPU-minutes."]}}